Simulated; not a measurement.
{"formula": "PrCuCd", "space_group": "P-62m", "property": "surface energy and work function", "of": {"face": "(1 0 -1 0)", "terminations": ["half a plane of Cd, with Cu at 0.60 Å beneath it as cut", "half a plane of Cd, with PrCuCd at 1.59 Å beneath it as cut"]}, "method": {"name": "r²SCAN on a slab", "program": "our DFT code", "known_error": "In our r²SCAN tests, work functions were 0.2 eV too low on average and up to 0.7 (37 faces of 16 crystals), and five elements' mean surface energies within 21% of measurement; compounds' are untested."}, "notes": ["The surface stress is rough: in our test on one face of a metal, it went from 0.8 to 1.9 N/m with the mesh and the thickness.", "The cut leaves half of one plane on each side, and a face that ends in a whole plane can have very different values.", "The cut breaks 16.2 Pr–Cd (3.31 to 3.41 Å), 9.7 Cu–Cd (2.74 to 2.94 Å), 9.7 Pr–Cu (3.06 to 3.15 Å) and 3.2 Cd–Cd (3.19 Å) bonds per nm², for the two new faces together.", "The slab's two sides differ, so its energy and stress are their means, and any pair of numbers is in the order of the terminations.", "The slab is bare and stoichiometric. A learned potential (PET-OMat) chose its cut and starting positions, from which r²SCAN relaxed it, with its middle held. A reconstruction may have been missed, and no other thickness was tried.", "The remaining notes are on the crystal's structure and ground state.", "Pr is calculated as trivalent, with its 4f electrons held in the core, so their moment and levels are left out. Its PAW file is pslibrary's, regenerated with an added f projector that was set by agreement with VASP."], "values": {"mean_surface_energy_J_per_m2": 1.11, "work_function_eV": [3.64, 3.53], "mean_tensile_surface_stress_averaged_over_directions_N_per_m": 0.7, "outer_atoms_move_out_from_slab_middle_A": [{"Cd": -0.05}, {"Cd": -0.14}]}, "structure": {"cell": {"a": 7.597, "c": 4.066}, "sites": [["Pr", "3f", 0.4144, 0, 0], ["Cu", "1a", 0, 0, 0], ["Cu", "2d", "1/3", "2/3", 0.5], ["Cd", "3g", 0.7576, 0, 0.5]], "relaxed_in": "r²SCAN", "starting_structure": "a calculated one from the Materials Project", "slab": {"atoms": 36, "thickness_A": 13.2, "surface_cell": {"a": 4.07, "b": 15.19, "gamma": 90.0}}}, "ground_state": {"method": "r²SCAN", "program": "our DFT code", "energy_above_hull_meV_per_atom": 17, "magnetic_order_without_4f_moments": "none"}, "notes_on_the_results": {"notes": ["Another cut of this face gives 1.1 J/m², as the mean of its two sides.", "Another cut of this face gives 1.26 J/m²."]}, "run_times": {"this_property": ["The learned potential PET-OMat, first guess at the structure, which DFT may not use (9 atoms): 6 s on 4 vCPUs (AMD EPYC).", "The learned potential PET-OMat, screening and relaxations of candidate slabs, 3 runs (at most 112 atoms): from 29 s (1 face) to 3.9 min (10 faces) on 16 vCPUs (AMD EPYC), summing to 5.0 min.", "Our DFT code, r²SCAN relaxation in a fixed cell, 6 runs (cell with vacuum): from 24 s (27 atoms, 25 k-points, 4 steps) to 9.8 min (72 atoms, 15 k-points, 5 steps) on 16 vCPUs, summing to 15 min.", "Our DFT code, r²SCAN single point, 8 runs: from 61 s (18 atoms, 112 k-points, cell with vacuum) to 9.8 min (72 atoms, 28 k-points, cell with vacuum) on 16 vCPUs (Intel Xeon), summing to 26 min.", "Our DFT code, r²SCAN single point, 3 runs (9 atoms): from 94 s (1,024 k-points) to 5.8 min (1,176 k-points) on 4 vCPUs (Intel Xeon), summing to 13 min.", "Together these used 13 vCPU-hours.", "These runs were for 6 cuts of its faces together."]}}